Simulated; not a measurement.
{"formula": "Y6AlSb2", "space_group": "P-62m", "property": "magnetic ground state among collinear orders", "method": {"name": "r²SCAN+rVV10", "program": "dft", "known_error": "On metals with no moment on V to Ni or in an f shell in our tests, it told rightly whether a magnet has a net moment or is an antiferromagnet in 4 of 7, gave moments to 7 of 18 that have no magnetic order, and made weak magnets' moments several times too large. Its competing phases and elements may have used any of our builds. Put on one zero, their energies agreed within 0.13 meV per atom in nine of ten, but about one magnetic run in fifty ended in another state."}, "notes": ["The moments are spins alone, and a site's is that within a sphere whose radius is about 0.4 of its atom's shortest bond.", "A label such as Y1 counts that element's sites, in the structure's order.", "The values with spin–orbit coupling rest on a further run, with no atom moved and the spins started along c. All the others leave it out.", "r²SCAN+rVV10 can give a metal moments that are too large, or that the real one lacks, and can choose the wrong order."], "caution": "Some of these results are doubtful; see the notes after them.", "values": {"magnetic_order": "ferromagnetic", "kind_of_order_is_decided_in_this_method": true, "net_moment_μB_per_formula_unit": 5.94, "magnetisation_T": 0.27, "site_moments_μB": {"Y1": 0.5, "Y2": 0.37, "Al": -0.08}, "spin_polarisation_at_fermi_level_percent": -63, "with_spin_orbit": {"sizes_of_spin_moments_μB": {"Y": {"from": 0.37, "to": 0.5}}, "net_spin_moment_μB_per_formula_unit": 5.92}, "without_it_on_the_same_k_points": {"sizes_of_spin_moments_μB": {"Y": {"from": 0.37, "to": 0.5}}, "net_spin_moment_μB_per_formula_unit": 5.92}, "list_of_orders": [{"order": "parallel spins", "energy_meV_per_magnetic_atom": 0}, {"order": "spins opposed in 2/3 of the Y1–Y2 pairs at 3.58 Å, none at 3.65 Å, 2/3 of the Y1–Y1 pairs at 4.27 Å, none of the Y2–Y2 pairs at 4.42 Å and 2/3 at 5.42 Å (0.2 to 0.5 μB on Y)", "energy_meV_per_magnetic_atom": 19.5}, {"order": "spins opposed in none of the Y1–Y2 pairs at 3.58 Å, 1/4 at 3.65 Å, 1/3 of the Y1–Y1 pairs at 4.27 Å, none of the Y2–Y2 pairs at 4.42 Å and half at 5.42 Å (0.2 to 0.4 μB on only 5/6 of the Y)", "energy_meV_per_magnetic_atom": 26}]}, "structure": {"cell": {"a": 8.134, "c": 4.424}, "sites": [["Y", "3f", 0.4086, 0, 0], ["Y", "3g", 0.7547, 0, 0.5], ["Al", "1a", 0, 0, 0], ["Sb", "2d", "1/3", "2/3", 0.5]], "relaxed_in": "r²SCAN+rVV10", "starting_structure": "a calculated one from the Alexandria database"}, "ground_state": {"method": "r²SCAN+rVV10", "program": "dft", "energy_above_hull_meV_per_atom": 0}, "notes_on_the_results": {"notes": ["By their coarse meshes of k-points, the list's energies can be several meV off.", "The polarisation is averaged over about 0.1 eV, and is negative since it favours the minority spin.", "This is the lowest state found from 11 collinear starts. The list's distances and energies, per Y, are from rougher runs with fewer k-points, on the structure relaxed from parallel spins. With the two compared states relaxed and with the full k-points, the best other state lies 16.3 meV per Y higher. The list leaves out further states, from +32 up."]}}